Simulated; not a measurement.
{"material": "amorphous SiO₂/largely crystalline HfO₂ with an oxide layer of 75% Po and 25% Dy", "family": "dipole layers between amorphous silica and largely crystalline hafnia", "design": {"dopant": "Dy", "codopant": "Po", "share": 75}, "added_cations_1e14_per_cm2": {"Dy": 1.81, "Po": 5.44}, "method": "Learned potentials made this structure. NEP89 quenched the two films, and PET-MAD relaxed them, and then, with every mass set to 25 u, melted the middle of the stack at 5000 K, held it at 3200 K for 4.5 ps, cooled it to 1400 K in 9 ps and then to 100 K, and relaxed it. r²SCAN in our DFT code at 500 eV (PAW, Γ point, dipole correction) then relaxed it for up to 12 steps, towards 0.12 eV/Å. Atoms tagged 0 stayed where the potentials put them, and those tagged 2 moved as one body. The undoped stacks' and crystalline oxides' values were calculated beforehand in our DFT code, with the same PAW files. A threshold shift is the vacuum step of a blank, which is the same stack with a layer of HfO₂, less this stack's. The learned potential is poor for open 4f shells, so it melted Y in place of Dy, and only the DFT relaxation tells the two apart. There Dy is trivalent, with its 4f electrons held in the core, so their levels are left out of the gap.", "check_against_measurements": "This method missed its check: for six elements, differences between mean shifts were 0.32 V off, where 0.25 was allowed and predicting no change gives 0.44. That supports a large change's direction, and not its size. The other quantities are unchecked. Measured with Dy alone, in other stacks: about −0.25 V from a 1 nm cap, of which an unknown share reached the interface (Van Elshocht et al., Journal of Vacuum Science and Technology B 27, 209, 2009). No measured shift was compared for Po.", "limits": "There is no silicon channel, gate metal or fixed charge, and the layer was put at the interface by hand. The potentials have no explicit long-range electrostatics. PET-MAD's energies favour large dipoles more than r²SCAN's do, so it probably exaggerates differences between layers. The slab's free faces can set its gap. The melt's height is fixed by an assumed volume for each oxide, which the added thickness mostly repeats.", "note": "This is one small glass. Its step scatters from glass to glass by 0.6 to 1.2 V, depending on the layer, so only the mean of many is a prediction. A state's shares are as our DFT code divides it among the atoms, and another division would give other shares.", "caution": "Some of these results are doubtful; see the notes after them.", "zero_of_the_shifts": "The blank only adds HfO₂ to HfO₂, which should shift nothing, yet its vacuum step lies 0.26 ± 0.05 V from that of the stack with no layer, for an unknown cause. So the zero of these shifts is unsure by about that much, and those from the blank were mostly more negative than the measured ones.", "threshold_shift_of_all_cells_V": {"mean": -0.756, "standard_error": 0.068, "cells": 127, "mean_from_the_stack_with_no_layer": -0.495}, "r2SCAN": {"vacuum_step_hafnia_less_silica_eV": -0.221, "slab_gap_eV": 2.911, "highest_filled_state_shares": {"O": 0.94, "Si": 0.0, "Hf": 0.05, "Dy": 0.0, "Po": 0.0}, "lowest_empty_state_shares": {"O": 0.48, "Si": 0.01, "Hf": 0.05, "Dy": 0.01, "Po": 0.45}, "threshold_shift_V": -0.527, "largest_force_left_eV_per_angstrom": 0.09, "dopants": {"Dy": {"effective_coordination_number": 6.02, "oxygen_bond_angstrom": 2.263, "share_of_its_oxygens_on_Si": 0.08, "share_of_its_oxygens_on_Hf": 0.75}, "Po": {"effective_coordination_number": 3.89, "oxygen_bond_angstrom": 2.09, "share_of_its_oxygens_on_Si": 0.32, "share_of_its_oxygens_on_Hf": 0.47}}, "Si_O_Si_bridges": 44, "oxygens_on_one_Si": 8, "O_O_bonds": 0}, "structure_from_the_learned_potentials": {"cell_angstrom": [10.5, 10.5, 29.0], "elements": "O Si Si O Si Si O O O O O O O O Si Si O Si O O Si O Si O O O O O O O O O Si Si Si Si O Si O O O O O O O O O Si Si Si O O Si O Si Si Si O O Si O Si O O O O O O O O Si O O O O Hf O Hf Hf O O Hf O O Hf O O O O O O O O O Hf O O O O Hf Hf O Hf Hf Hf O O Hf O Hf O O Hf Hf Hf O Hf O Hf Hf O Hf O O O O O O O O O O O O Hf O O Hf O O Hf Hf O O O O O O Dy Po O O O Dy O O O O O O O Po Po Po Po Po O", "tags": "00111101010010011110101010000111100000111001111110000100010111100000100121211221211121122222111212121221122221222221121211111112212111122221121211111111111111111111111", "positions_angstrom": [[3.792, 8.636, 7.544], [7.759, 6.128, 5.81], [9.84, 1.452, 9.446], [6.033, 9.635, 12.1], [0.111, 8.817, 8.92], [2.303, 9.49, 10.994], [2.529, 9.743, 5.614], [3.79, 5.066, 9.67], [0.84, 8.974, 7.418], [9.703, 7.421, 8.859], [9.82, 1.981, 7.946], [0.315, 0.647, 5.926], [1.26, 8.61, 10.086], [5.934, 2.507, 5.52], [5.158, 8.145, 8.285], [6.793, 0.462, 11.575], [10.485, 1.508, 13.459], [3.188, 1.148, 8.936], [1.945, 4.16, 12.056], [5.305, 6.587, 7.902], [1.422, 0.758, 13.441], [7.894, 6.068, 7.422], [5.719, 3.181, 11.328], [7.062, 10.428, 5.474], [5.799, 2.864, 9.754], [6.581, 5.103, 5.362], [7.075, 1.338, 7.672], [5.059, 8.904, 5.237], [7.426, 7.683, 5.402], [5.233, 8.342, 9.867], [3.469, 8.631, 11.75], [6.573, 0.381, 9.974], [8.427, 3.732, 10.769], [0.003, 4.905, 5.949], [1.467, 10.311, 6.699], [2.9, 5.617, 5.744], [6.392, 8.9, 7.542], [5.436, 4.038, 5.828], [3.306, 4.143, 14.455], [5.562, 7.144, 12.298], [8.483, 2.304, 9.959], [0.161, 3.307, 5.796], [8.515, 2.015, 5.623], [6.988, 4.201, 11.41], [9.206, 3.32, 12.147], [0.583, 2.105, 10.231], [3.088, 2.534, 9.77], [9.008, 1.894, 12.972], [6.082, 1.503, 8.917], [7.073, 1.446, 6.054], [10.377, 5.223, 7.548], [4.625, 1.343, 8.252], [3.629, 8.592, 5.908], [8.945, 4.949, 9.761], [6.535, 8.962, 5.903], [9.963, 1.967, 6.326], [4.356, 5.309, 8.167], [9.615, 9.069, 18.265], [9.2, 5.596, 5.228], [3.07, 3.424, 13.034], [3.14, 10.475, 10.027], [5.087, 8.428, 11.48], [9.873, 10.272, 9.335], [1.372, 5.433, 5.276], [4.016, 4.548, 5.156], [2.956, 5.472, 7.369], [5.168, 4.098, 7.443], [2.117, 0.875, 7.773], [1.428, 10.389, 14.806], [3.246, 7.139, 5.336], [9.157, 5.873, 8.401], [4.449, 3.691, 12.172], [4.35, 7.256, 23.844], [2.242, 6.613, 14.878], [0.853, 10.07, 23.799], [4.243, 7.381, 18.176], [4.45, 8.992, 20.219], [0.852, 3.45, 22.309], [4.353, 8.702, 22.322], [0.632, 4.698, 15.96], [6.104, 4.865, 21.827], [2.492, 4.887, 19.652], [0.92, 6.278, 19.955], [7.864, 0.951, 19.925], [4.352, 3.45, 22.311], [1.068, 0.89, 19.584], [9.534, 1.115, 17.832], [6.104, 10.115, 21.837], [0.852, 4.816, 23.784], [7.85, 10.07, 23.798], [7.854, 4.817, 23.784], [2.602, 4.864, 21.828], [7.892, 3.775, 20.218], [5.307, 2.478, 16.056], [2.624, 10.217, 19.769], [7.85, 2.012, 23.84], [4.308, 3.628, 20.129], [7.85, 7.257, 23.842], [6.128, 3.894, 18.28], [6.101, 6.112, 23.414], [7.947, 7.654, 18.505], [4.35, 2.01, 23.842], [0.852, 8.704, 22.324], [9.733, 0.092, 19.629], [4.606, 2.662, 18.285], [2.603, 2.336, 22.026], [9.602, 7.589, 22.032], [7.852, 8.703, 22.323], [9.601, 10.116, 21.842], [2.524, 5.034, 16.188], [6.101, 7.589, 22.031], [2.601, 10.116, 21.839], [9.601, 6.111, 23.414], [9.6, 0.869, 23.423], [2.602, 6.112, 23.414], [0.865, 3.753, 20.204], [9.729, 5.061, 19.763], [0.852, 2.012, 23.838], [6.099, 10.313, 19.705], [6.101, 0.865, 23.421], [8.056, 7.179, 16.427], [0.881, 7.749, 18.484], [6.229, 1.081, 17.944], [9.441, 9.206, 14.302], [4.29, 6.299, 16.42], [9.706, 6.524, 18.115], [2.677, 8.851, 18.232], [9.601, 2.337, 22.028], [4.356, 10.068, 23.796], [7.6, 8.916, 20.06], [4.353, 4.816, 23.784], [5.515, 8.445, 15.002], [4.181, 0.976, 19.358], [0.859, 8.926, 20.181], [6.182, 5.198, 19.777], [9.603, 4.864, 21.826], [6.1, 2.337, 22.027], [7.851, 3.451, 22.309], [2.602, 7.59, 22.032], [2.619, 1.873, 13.251], [9.368, 5.339, 16.422], [2.602, 0.867, 23.421], [7.893, 3.983, 16.1], [0.852, 7.256, 23.843], [1.478, 10.242, 12.158], [2.295, 6.256, 17.929], [9.505, 4.089, 18.05], [9.632, 6.541, 14.509], [9.955, 10.288, 16.224], [6.516, 3.48, 14.738], [6.174, 6.708, 18.391], [8.083, 2.061, 14.29], [8.007, 6.259, 19.958], [7.99, 2.563, 18.317], [7.618, 9.901, 15.868], [5.698, 9.092, 17.893], [8.334, 0.658, 12.083], [4.192, 6.136, 19.742], [0.57, 8.29, 16.341], [2.982, 3.739, 17.809], [6.422, 5.748, 14.543], [0.794, 7.942, 14.365], [4.656, 6.729, 14.271], [7.856, 7.877, 14.541], [1.822, 4.02, 10.041], [5.712, 10.343, 16.254], [6.028, 1.789, 12.135]]}, "structure_after_r2SCAN": {"cell_angstrom": [10.5, 10.5, 29.0], "elements": "O Si Si O Si Si O O O O O O O O Si Si O Si O O Si O Si O O O O O O O O O Si Si Si Si O Si O O O O O O O O O Si Si Si O O Si O Si Si Si O O Si O Si O O O O O O O O Si O O O O Hf O Hf Hf O O Hf O O Hf O O O O O O O O O Hf O O O O Hf Hf O Hf Hf Hf O O Hf O Hf O O Hf Hf Hf O Hf O Hf Hf O Hf O O O O O O O O O O O O Hf O O Hf O O Hf Hf O O O O O O Dy Po O O O Dy O O O O O O O Po Po Po Po Po O", "tags": "00111101010010011110101010000111100000111001111110000100010111100000100121211221211121122222111212121221122221222221121211111112212111122221121211111111111111111111111", "positions_angstrom": [[3.792, 8.636, 7.544], [7.759, 6.128, 5.81], [9.864, 1.452, 9.446], [6.013, 9.644, 12.083], [0.122, 8.808, 8.919], [2.342, 9.446, 10.959], [2.529, 9.743, 5.614], [3.783, 5.061, 9.663], [0.84, 8.974, 7.418], [9.698, 7.423, 8.859], [9.82, 1.981, 7.946], [0.315, 0.647, 5.926], [1.29, 8.567, 10.059], [5.934, 2.507, 5.52], [5.158, 8.145, 8.285], [6.823, 0.429, 11.546], [10.534, 1.426, 13.44], [3.194, 1.13, 8.935], [2.014, 4.175, 12.04], [5.305, 6.587, 7.902], [1.503, 0.731, 13.381], [7.894, 6.068, 7.422], [5.789, 3.173, 11.298], [7.062, 10.428, 5.474], [5.838, 2.866, 9.725], [6.581, 5.103, 5.362], [7.075, 1.338, 7.672], [5.059, 8.904, 5.237], [7.426, 7.683, 5.402], [5.238, 8.369, 9.848], [3.489, 8.578, 11.73], [6.581, 0.364, 9.948], [8.48, 3.705, 10.774], [0.003, 4.905, 5.949], [1.467, 10.311, 6.699], [2.9, 5.617, 5.744], [6.392, 8.9, 7.542], [5.436, 4.038, 5.828], [3.498, 4.074, 14.395], [5.659, 7.109, 12.193], [8.497, 2.282, 9.958], [0.161, 3.307, 5.796], [8.515, 2.015, 5.623], [7.043, 4.203, 11.383], [9.221, 3.244, 12.161], [0.585, 2.153, 10.221], [3.089, 2.502, 9.782], [9.048, 1.786, 12.951], [6.084, 1.494, 8.91], [7.073, 1.446, 6.054], [10.377, 5.223, 7.548], [4.625, 1.343, 8.252], [3.629, 8.592, 5.908], [8.996, 4.928, 9.758], [6.535, 8.962, 5.903], [9.963, 1.967, 6.326], [4.356, 5.309, 8.167], [9.919, 8.977, 18.115], [9.2, 5.596, 5.228], [3.151, 3.409, 12.984], [3.174, 10.428, 9.991], [5.118, 8.399, 11.463], [9.913, 10.27, 9.338], [1.372, 5.433, 5.276], [4.016, 4.548, 5.156], [2.956, 5.472, 7.369], [5.168, 4.098, 7.443], [2.117, 0.875, 7.773], [1.624, 10.364, 14.722], [3.246, 7.139, 5.336], [9.157, 5.873, 8.401], [4.495, 3.671, 12.08], [4.658, 7.153, 23.686], [2.571, 6.592, 14.748], [1.16, 9.967, 23.641], [4.549, 7.357, 18.154], [4.751, 8.853, 20.017], [1.16, 3.347, 22.151], [4.66, 8.599, 22.164], [0.926, 4.687, 15.813], [6.412, 4.762, 21.67], [2.795, 4.802, 19.536], [1.212, 6.198, 19.818], [8.158, 0.867, 19.776], [4.659, 3.346, 22.154], [1.365, 0.811, 19.432], [9.822, 1.012, 17.69], [6.411, 10.012, 21.68], [1.159, 4.713, 23.626], [8.157, 9.966, 23.641], [8.162, 4.714, 23.626], [2.91, 4.761, 21.67], [8.207, 3.685, 20.052], [5.436, 2.508, 15.976], [2.918, 10.146, 19.618], [8.157, 1.909, 23.682], [4.609, 3.534, 19.977], [8.157, 7.154, 23.685], [6.422, 3.814, 18.137], [6.408, 6.009, 23.256], [8.246, 7.56, 18.372], [4.657, 1.907, 23.684], [1.16, 8.6, 22.167], [10.04, -0.002, 19.49], [4.887, 2.594, 18.125], [2.91, 2.232, 21.869], [9.91, 7.486, 21.875], [8.159, 8.6, 22.165], [9.908, 10.013, 21.685], [2.808, 5.004, 16.125], [6.408, 7.486, 21.874], [2.908, 10.013, 21.682], [9.908, 6.007, 23.256], [9.908, 0.765, 23.266], [2.909, 6.008, 23.256], [1.173, 3.667, 20.04], [10.034, 4.96, 19.618], [1.159, 1.909, 23.681], [6.416, 10.252, 19.561], [6.408, 0.761, 23.263], [8.343, 7.078, 16.278], [1.175, 7.664, 18.355], [6.533, 1.027, 17.752], [9.717, 9.076, 14.152], [4.615, 6.217, 16.327], [10.012, 6.426, 17.97], [2.95, 8.8, 18.064], [9.908, 2.234, 21.871], [4.663, 9.965, 23.638], [7.899, 8.832, 19.894], [4.66, 4.712, 23.627], [5.713, 8.423, 14.876], [4.498, 0.871, 19.193], [1.159, 8.849, 20.026], [6.49, 5.108, 19.635], [9.91, 4.761, 21.669], [6.407, 2.233, 21.87], [8.158, 3.348, 22.152], [2.91, 7.487, 21.874], [2.669, 1.864, 13.149], [9.646, 5.246, 16.296], [2.909, 0.764, 23.264], [8.16, 3.873, 15.973], [1.159, 7.153, 23.685], [1.51, 10.235, 12.082], [2.622, 6.216, 17.829], [9.812, 3.991, 17.885], [9.884, 6.43, 14.321], [10.22, 10.16, 16.104], [6.688, 3.468, 14.7], [6.468, 6.638, 18.264], [8.073, 1.891, 14.23], [8.318, 6.176, 19.814], [8.29, 2.474, 18.175], [7.924, 9.751, 15.755], [6.012, 9.032, 17.737], [8.383, 0.568, 12.022], [4.505, 6.05, 19.645], [0.825, 8.155, 16.185], [3.256, 3.687, 17.686], [6.733, 5.694, 14.407], [1.038, 7.813, 14.226], [4.92, 6.657, 14.25], [8.137, 7.778, 14.415], [1.878, 4.009, 10.045], [6.047, 10.261, 16.113], [6.111, 1.786, 12.1]]}, "notes_on_the_results": {"known_limit": "Where our DFT code holds a lanthanide's 4f shell in the core, it uses pslibrary's PAW files with an added f projector. That projector was set by agreement with VASP, so a repeat in VASP isn't wholly independent. "}, "run_times": ["melt and quench of 2 cells with the learned potential PET-MAD, 64 runs (167 atoms): 2,096 to 4,806 s each on 4 vCPUs (AMD EPYC, Intel Xeon).", "r²SCAN relaxation in our DFT code, 128 runs (167 atoms): 538 to 2,374 s each on 16 vCPUs (AMD EPYC, Intel Xeon).", "HSE06 single point in our DFT code, 4 runs (167 atoms): 766 to 1,958 s each on 16 vCPUs (AMD EPYC, Intel Xeon)."]}